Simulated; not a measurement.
{"formula": "Sr2ScTiO6", "space_group": "C2/m", "property": "magnetic moments under pressure", "method": {"name": "r²SCAN, from cells of slightly less and more volume with the shape and atoms relaxed, at 0 K", "program": "dft", "known_error": "In our tests of r²SCAN on three strongly magnetic metals, the net moment's fall with pressure was within 12% of the measured one in two of them, but three times too small in YFe₂, and in 29 crystals whose d ln m/d ln V was 1 or more, another meta-GGA found no magnetic order in half, and typically differed by a factor of two in the rest."}, "notes": ["The remaining notes are on the crystal's structure and ground state.", "r²SCAN can give a metal moments that are too large, or that the real one lacks, and can choose the wrong order."], "caution": "Some of these results are doubtful; see the notes after them.", "structure": {"cell": {"a": 9.79, "b": 5.649, "c": 5.671, "beta": 125.34}, "sites": [["Sr", "4i", 0.2497, 0, 0.7479], ["Sc", "2a", 0, 0, 0], ["Ti", "2d", 0, 0.5, 0.5], ["O", "4i", 0.2579, 0, 0.2162], ["O", "8j", 0.0216, 0.2574, 0.2797]], "relaxed_in": "r²SCAN", "starting_structure": "a calculated one from the Alexandria database"}, "values": {"log_moment_slope_with_log_volume": 0.43, "hydrostatic_bulk_modulus_GPa": 154}, "ground_state": {"method": "r²SCAN", "program": "dft", "energy_above_hull_meV_per_atom": 60, "magnetic_order": "ferromagnetic"}, "notes_on_the_results": {"notes": ["With 2% less and more volume (steps of 0.02 in ln V), and the shape and atoms relaxed, in the same magnetic order, the pressure changes by +3.20 and −2.94 GPa, which is a bulk modulus of 154 GPa. Each 1% of volume changes a by 0.34%, b by 0.35% and c by 0.29%, and the angles too.", "The integral of the spin density's size, which is 0.13 μB per atom, changes by −0.84% when squeezed and by +0.87% when stretched, so d ln m/d ln V is 0.43. The net moment doesn't change.", "Its elastic constants didn't settle whether the structure is mechanically stable, and these results are for it with its symmetry kept.", "The remaining notes are on the crystal's structure and ground state.", "The crystal's carriers and moments are those of holes in its anions' p bands. A functional without exact exchange spreads such holes too far, and so can a hybrid on the same symmetric structure. A real crystal would probably trap them, on single anions or in bonds between two, and not be a magnetic metal."]}, "run_times": {"this_property": ["r²SCAN relaxation in a fixed cell, 7 runs (10 atoms, 700 k-points, spin-polarised): from 15 s (2 steps) to 28 s (4 steps) on 16 vCPUs (AMD EPYC), summing to 2.6 min."]}}